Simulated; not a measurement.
{"formula": "RuOF", "space_group": "P4_2/m", "property": "electronic permittivity and Born charges", "method": {"name": "HSE06 perturbation theory, with the ions held, on the structure from r²SCAN, in its magnetic order", "program": "dft", "known_error": "In our tests of HSE06 on 15 magnetic insulators, beside four in which it gave no value or didn't finish, the electronic permittivity was typically 6% from the measured one, and no crystal's mean error was much over 10%, except in two compounds of Eu, whose values were 20 and 51% too high, but no tested crystal had a moment on a 4d or 5d metal."}, "notes": ["The indices and the reflectance, at normal incidence, hold well below the gap and above the vibrations, and the polarisability is by Clausius and Mossotti's relation. A single permittivity is a mean over directions, and the single index and the reflectance follow from the mean electronic permittivity. The principal indices are listed lowest first, and the birefringence is their spread.", "Tensors have x along a and y in the plane of a and b, and a Born tensor is that of the atom at its site's listed position, with a row for each direction of the field.", "The structure's stability wasn't tested in HSE06.", "The remaining notes are on the crystal's structure and ground state.", "r²SCAN can choose the wrong magnetic order, or give one to a crystal that really has none."], "caution": "Some of these results are doubtful; see the notes after them.", "values": {"electronic_permittivity": 6.37, "refractive_index": 2.52, "principal_refractive_indices": [2.314, 2.314, 2.897], "birefringence": 0.583, "reflectance_below_the_gap": 0.187, "electronic_polarisability_Å3_per_formula_unit": 5.3, "electronic_permittivity_tensor": [[5.36, 0, 0], [0, 5.36, 0], [0, 0, 8.39]], "born_charges_e": [{"site": "Ru", "mean": 3.0, "tensor": [[1.91, -0.04, 0], [-0.05, 3.23, 0], [0, 0, 3.87]]}, {"site": "O", "mean": -1.43, "tensor": [[-0.63, 0.01, 0], [0.13, -0.95, 0], [0, 0, -2.71]]}, {"site": "F", "mean": -1.57, "tensor": [[-0.4, 0.1, 0], [-0.01, -3.16, 0], [0, 0, -1.16]]}]}, "structure": {"cell": {"a": 6.662, "c": 3.118}, "sites": [["Ru", "4j", 0.2281, 0.2352, 0], ["O", "4j", 0.244, 0.9524, 0], ["F", "4j", 0.247, 0.5524, 0]], "relaxed_in": "r²SCAN", "starting_structure": "a calculated one from the Alexandria database"}, "ground_state": {"method": "r²SCAN", "program": "dft", "energy_above_hull_meV_per_atom": 72, "magnetic_order": "antiferromagnetic"}, "notes_on_the_results": {"notes": ["Where the gap without exact exchange is narrow or closed, as it is here, HSE06's electronic permittivity can be far off.", "The remaining notes are on the crystal's structure and ground state.", "Without a U, the gap in r²SCAN of a compound with moments on an open d shell can be several times too narrow.", "The ground state leaves out spin–orbit coupling, which is strong on Ru, and can change or remove the moments, and with them the order and any gap."]}, "run_times": {"this_property": ["HSE06 single point (24 atoms, 32 k-points, spin-polarised): 40 s on 16 vCPUs (Intel Xeon).", "HSE06 DFPT permittivity and Born charges with their ground state (24 atoms, 32 k-points, further k-points of its own for the field's response, spin-polarised): 15 min on 32 vCPUs (Intel Xeon).", "Together these used 8.3 vCPU-hours."]}}